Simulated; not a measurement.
{"formula": "Ti4VCo5", "space_group": "P4/mmm", "property": "relaxed structure and formation energy", "method": {"name": "r²SCAN", "program": "dft", "known_error": "On magnetic metals in our tests, it missed measured formation enthalpies by 0.08 eV per atom and volumes by 2% on average. Its competing phases and elements may have used any of our builds. Put on one zero, their energies agreed within 0.13 meV per atom in nine of ten, but about one magnetic run in fifty ended in another state."}, "notes": ["A learned potential took the relaxation's first steps, and DFT finished it. No distortion of lower symmetry was looked for, except any that an order of spins or orbitals brings, so the crystal may be unstable against one.", "The hull is built from a list of measured and predicted phases of these elements, in the same method. Most of those were relaxed by a learned potential and then loosely by DFT, which in a few left the potential's cell as it was.", "In our tests the cohesive energies of 22 transition metals missed by 0.4 eV per atom on average, and a compound carries its elements' errors in proportion.", "The states at the Fermi level are averaged over about 0.1 eV.", "A label such as Ti1 counts that element's sites, in the structure's order.", "The formation energy is relative to ω-Ti (lower in r²SCAN than its usual form), bcc V and ferromagnetic fcc Co (lower in r²SCAN than its usual form).", "Our list of phases has no other structure of this formula, so none was compared.", "r²SCAN puts the magnetic metals Cr, Fe and Co too low in energy beside many of their compounds, so one that has been made can seem unstable, most of all where that element is among its competing phases. In our tests, the formation energies of CoSb, Co₂P, Zr₂Co, HfCo₂, FeGe, FeSi and Cr₃Si lay about 0.1 to 0.2 eV per atom above measured ones, but those of Pt's alloys with Cr or Fe (CrPt₃, FePt, FePt₃ and Fe₃Pt) lay about as far below.", "r²SCAN can give a metal moments that are too large, or that the real one lacks, and can choose the wrong order."], "values": {"formation_energy_eV_per_atom": -0.354, "energy_above_hull_meV_per_atom": 3, "cohesive_energy_eV_per_atom": 5.06, "band_gap_eV": 0.0, "states_at_fermi_level_per_eV_per_atom": 0.51, "unenhanced_sommerfeld_coefficient_mJ_per_K2_per_mol_of_atoms": 1.2, "density_g_per_cm3": 6.82, "volume_Å3_per_atom": 13.08, "magnetic_order": "ferromagnetic", "kind_of_order_is_decided_in_this_method": true, "net_moment_μB_per_formula_unit": 5.66, "dimensions_of_bonding": 3, "is_polar": false, "nearest_neighbours_Å": {"V–Co": 2.54, "Ti–Co": 2.56}, "neighbours": {"Ti1": "8 Co (4 at 2.56 and 4 at 2.59 Å), 1 V at 2.88 Å and 5 Ti (4 at 2.97 and 1 at 3.01 Å)", "Ti2": "8 Co at 2.58 Å and 6 Ti (4 at 2.97, 1 at 3.00 and 1 at 3.01 Å)", "V": "8 Co at 2.54 Å, 2 Ti at 2.88 Å and 4 V at 2.97 Å", "Co1": "8 Ti at 2.58 Å and 6 Co (4 at 2.97 and 2 at 2.99 Å)", "Co2": "4 V at 2.54 Å, 4 Ti at 2.56 Å and 6 Co (1 at 2.86 and 5 at 2.97 Å)", "Co3": "8 Ti (4 at 2.58 and 4 at 2.59 Å) and 6 Co (5 at 2.97 and 1 at 2.99 Å)"}, "lowest_mixture_of_other_formulas": [{"formula": "TiCo", "space_group": "Pm-3m", "share_of_atoms": 0.8, "formation_energy_eV_per_atom": -0.408, "structure_is_from": "the Materials Project"}, {"formula": "VCo", "space_group": "Pm-3m", "share_of_atoms": 0.2, "formation_energy_eV_per_atom": -0.155, "structure_is_from": "the Materials Project"}], "energy_above_that_mixture_meV_per_atom": 3}, "structure": {"cell": {"a": 2.974, "c": 14.784}, "sites": [["Ti", "2g", 0, 0, 0.1951], ["Ti", "2g", 0, 0, 0.3984], ["V", "1a", 0, 0, 0], ["Co", "1d", 0.5, 0.5, 0.5], ["Co", "2h", 0.5, 0.5, 0.0967], ["Co", "2h", 0.5, 0.5, 0.2974]], "relaxed_in": "r²SCAN", "before_relaxation": {"source": "a calculated one from the Alexandria database", "space_group": "P4/mmm", "cell": {"a": 2.974, "c": 14.734}, "sites": [["Ti", "2g", 0, 0, 0.1966], ["Ti", "2g", 0, 0, 0.399], ["V", "1a", 0, 0, 0], ["Co", "1d", 0.5, 0.5, 0.5], ["Co", "2h", 0.5, 0.5, 0.0959], ["Co", "2h", 0.5, 0.5, 0.2976]]}}, "run_times": {"relaxation_and_ground_state": ["The learned potential PET-OMat, first guess at the structure, which DFT may not use (10 atoms): 11 s on 4 vCPUs (AMD EPYC).", "r²SCAN single point, 14 runs (10 atoms): from 9 s (288 k-points, light settings) to 37 s (676 k-points, spin-polarised) on 4 vCPUs (AMD EPYC), summing to 4.5 min.", "r²SCAN single point, 16 runs (20 atoms, 144 k-points, spin-polarised, light settings): 20 to 35 s each on 16 vCPUs (AMD EPYC), summing to 7.3 min.", "r²SCAN relaxation, 5 runs (spin-polarised): from 14 s (10 atoms, 324 k-points, 5 steps) to 4.0 min (20 atoms, 160 k-points, 12 steps) on 16 vCPUs (AMD EPYC), summing to 6.2 min.", "r²SCAN single point with band energies (10 atoms, 676 k-points, bands at 169 k-points, spin-polarised): 21 s on 16 vCPUs (AMD EPYC).", "Together these used 4.0 vCPU-hours."]}}